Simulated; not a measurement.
{"formula": "C13H19N5O3", "space_group": "P-1", "property": "relaxed structure and formation energy", "method": {"name": "r²SCAN+rVV10", "program": "dft", "known_error": "On molecular and organic crystals with hydrogen in our tests, none with a Hubbard U, it put 14 formation energies 0.1 eV per atom below their measured enthalpies, and made volumes 5% too small, on average. Its competing phases and elements may have used any of our builds. Put on one zero, their energies agreed within 0.13 meV per atom in nine of ten, but about one magnetic run in fifty ended in another state."}, "notes": ["The hull is built from a list of measured and predicted phases of these elements, in the same method. Most of those were relaxed by a learned potential and then loosely by DFT, which in a few left the potential's cell as it was.", "The formation energy leaves out zero-point energy, which matters with so much hydrogen, and in our tests those of compounds rich in N–H bonds lay 0.06 to 0.19 eV per atom below their measured enthalpies.", "The cohesive energy is relative to free atoms, and not to free molecules.", "An organic compound can lie far above the hull and still keep, since its bonds change only over high barriers.", "The groups are judged by their atoms' distances, and leave out bonds to metals.", "A label such as C1 counts that element's sites, in the structure's order.", "The formation energy is relative to graphite, H₂ molecules, O₂ molecules and N₂ molecules.", "Our list of phases has no other structure of this formula, so none was compared.", "In a crystal of molecules, the gap in r²SCAN+rVV10 was typically 35 to 45% narrower than by G₀W₀ in our tests."], "caution": "Some of these results are doubtful; see the notes after them.", "structure": {"cell": {"a": 7.042, "b": 10.034, "c": 10.767, "alpha": 87.5, "beta": 86.06, "gamma": 67.37}, "sites": [["C", "2i", -0.0263, 0.0883, 0.1384], ["C", "2i", 0.1106, 0.4643, 0.6467], ["C", "2i", 0.0347, 0.8576, 0.1791], ["C", "2i", 0.2656, 0.5116, 0.5756], ["C", "2i", 0.086, 0.4189, 0.307], ["C", "2i", 0.1753, 1.0119, 0.1068], ["C", "2i", 0.2628, 0.9805, 0.5464], ["C", "2i", 0.3268, -0.0281, 0.7764], ["C", "2i", 0.2676, 0.3273, 0.9616], ["C", "2i", 0.3101, 0.8967, 0.4261], ["C", "2i", 0.3795, 0.8909, 0.6546], ["C", "2i", 0.4216, 0.4919, 0.872], ["C", "2i", 0.4025, 0.7489, 0.1139], ["H", "2i", 0.1216, 0.798, 0.8683], ["H", "2i", 0.015, 0.7594, 0.2091], ["H", "2i", 0.1942, 0.5853, 0.499], ["H", "2i", 0.0972, 1.0197, 0.5705], ["H", "2i", 0.1234, 0.5492, 0.9524], ["H", "2i", 0.3198, 0.5715, 0.6376], ["H", "2i", 0.1591, 0.3499, 0.3857], ["H", "2i", 0.0518, 0.3495, 0.2437], ["H", "2i", 0.2983, 0.0773, 0.5331], ["H", "2i", 0.1914, 0.4628, 0.2592], ["H", "2i", 0.3516, 0.0727, 0.7678], ["H", "2i", 0.3959, 0.4186, 0.5399], ["H", "2i", 0.2369, 0.9678, 0.3488], ["H", "2i", 0.2938, 0.0458, 0.0663], ["H", "2i", 0.2535, 0.8091, 0.4333], ["H", "2i", 0.4182, 0.9056, 0.8508], ["H", "2i", 0.3526, 0.7908, 0.6683], ["H", "2i", 0.4756, 0.8478, 0.4021], ["H", "2i", 0.5455, 0.8584, 0.6349], ["O", "2i", 0.1444, 0.3362, 0.6649], ["O", "2i", 0.113, 0.3097, 0.0089], ["O", "2i", 0.4003, 0.6174, 0.8446], ["N", "2i", 0.1098, 0.0101, 0.8175], ["N", "2i", 0.2588, 0.4633, 0.9291], ["N", "2i", 0.2105, 0.8684, 0.1331], ["N", "2i", 0.399, 0.6239, 0.1524], ["N", "2i", 0.4503, 0.2143, 0.9395]], "relaxed_in": "r²SCAN+rVV10", "before_relaxation": {"source": "a measured one from the Crystallography Open Database", "space_group": "P-1", "cell": {"a": 8.042, "b": 9.82, "c": 10.961, "alpha": 89.01, "beta": 77.99, "gamma": 65.98}, "sites": [["C", "2i", 0.0108, 0.0638, 0.1362], ["C", "2i", 0.0168, 0.5173, 0.6609], ["C", "2i", 0.0899, 0.8275, 0.1715], ["C", "2i", 0.1561, 0.5762, 0.6086], ["C", "2i", 0.1826, 0.3779, 0.3003], ["C", "2i", 0.1972, 0.9956, 0.1035], ["C", "2i", 0.2414, 0.977, 0.5484], ["C", "2i", 0.2505, 0.0141, 0.7725], ["C", "2i", 0.262, 0.3304, 0.9605], ["C", "2i", 0.3269, 0.8784, 0.4264], ["C", "2i", 0.3302, 0.9224, 0.6496], ["C", "2i", 0.3856, 0.5105, 0.8796], ["C", "2i", 0.432, 0.7313, 0.1069], ["H", "2i", 0.0618, 0.8354, 0.869], ["H", "2i", 0.084, 0.7375, 0.1941], ["H", "2i", 0.1012, 0.6605, 0.5621], ["H", "2i", 0.112, 0.9917, 0.5744], ["H", "2i", 0.1299, 0.5413, 0.9463], ["H", "2i", 0.1968, 0.6067, 0.6754], ["H", "2i", 0.2038, 0.2881, 0.3429], ["H", "2i", 0.2142, 0.3539, 0.2117], ["H", "2i", 0.2423, 0.0742, 0.5321], ["H", "2i", 0.2589, 0.4238, 0.3214], ["H", "2i", 0.261, 0.1088, 0.7622], ["H", "2i", 0.261, 0.4997, 0.5542], ["H", "2i", 0.2698, 0.9313, 0.3612], ["H", "2i", 0.2784, 0.0396, 0.0717], ["H", "2i", 0.3064, 0.7888, 0.4367], ["H", "2i", 0.3227, 0.9621, 0.8328], ["H", "2i", 0.3311, 0.8244, 0.664], ["H", "2i", 0.4586, 0.8528, 0.4044], ["H", "2i", 0.4593, 0.9086, 0.623], ["O", "2i", 0.0656, 0.3844, 0.6687], ["O", "2i", 0.1243, 0.3049, 0.0032], ["O", "2i", 0.3533, 0.64, 0.8541], ["N", "2i", 0.0543, 0.0424, 0.821], ["N", "2i", 0.2412, 0.4718, 0.9312], ["N", "2i", 0.2454, 0.8469, 0.1261], ["N", "2i", 0.4381, 0.6014, 0.1411], ["N", "2i", 0.4387, 0.2213, 0.9402]]}}, "values": {"formation_energy_eV_per_atom": -0.255, "energy_above_hull_meV_per_atom": 154, "cohesive_energy_eV_per_atom": 4.68, "band_gap_eV": 3.74, "gap_is_direct": false, "least_direct_gap_eV": 3.78, "density_g_per_cm3": 1.39, "volume_Å3_per_atom": 8.76, "magnetic_order": "none", "covalent_groups_of_non_metals_per_formula_unit": {"C10H13N5O2": 1, "C3H6O": 1}, "dimensions_of_bonding": 0, "is_polar": false, "nearest_neighbours_Å": {"H–N": 1.03, "C–H": 1.08, "C–O": 1.22, "C–N": 1.31}, "neighbours": {"C1 and C6": "1 H at 1.08 Å, 1 C at 1.36 Å and 1 N at 1.38 Å (C–C–N 106 to 107°)", "C2": "1 O at 1.22 Å and 2 C at 1.50 Å", "C3": "1 H at 1.08 Å and 2 N at 1.33 and 1.34 Å (N–C–N 108°)", "C4, C5 and C10": "3 H at 1.09 to 1.10 Å and 1 C at 1.50 to 1.52 Å", "C7 and C11": "2 H at 1.09 Å (106° apart) and 2 C at 1.52 Å (C–C–C 113°)", "C8": "2 H at 1.09 Å (109° apart), 1 N at 1.47 Å and 1 C at 1.52 Å (N–C–C 111°)", "C9 and C12": "1 O at 1.23 to 1.24 Å and 2 N at 1.36 to 1.38 Å", "C13": "3 N (1 at 1.31, 1 at 1.32 and 1 at 1.43 Å)", "H1, H2, H3, H4, H6, H7, H8, H9, H10, H11, H12, H13, H14, H15, H16, H17, H18 and H19": "1 C at 1.08 to 1.10 Å", "H5": "1 N at 1.03 Å, facing 1 O at 1.76 Å (N–H···O 177°)", "O1, O2 and O3": "1 C at 1.22 to 1.24 Å", "N1 and N3": "3 C at 1.33 to 1.47 Å", "N2": "1 H at 1.03 Å and 2 C at 1.37 and 1.38 Å (C–N–C 124°)", "N4 and N5": "2 C at 1.31 to 1.37 Å (114 to 115° apart)"}, "lowest_mixture_of_other_formulas": [{"formula": "NH3·H2O", "space_group": "Pbca", "share_of_atoms": 0.35, "formation_energy_eV_per_atom": -0.675}, {"formula": "C", "share_of_atoms": 0.312}, {"formula": "NH3", "space_group": "P2_13", "share_of_atoms": 0.2, "formation_energy_eV_per_atom": -0.365, "structure_is_from": "the Materials Project"}, {"formula": "NH4CH2O2N", "space_group": "Ibam", "share_of_atoms": 0.138, "formation_energy_eV_per_atom": -0.731, "structure_is_from": "the Materials Project"}], "energy_above_that_mixture_meV_per_atom": 154}, "measured": ["The calculation began from the structure of COD 7108801 (Chemical communications (Cambridge, England), 2013, doi:10.1039/c2cc36375e)."], "notes_on_the_results": {"notes": ["DFT reaches this structure both by itself and after a learned potential has taken the relaxation's first steps. No distortion of lower symmetry was looked for, except any that an order of spins or orbitals brings, so the crystal may be unstable against one.", "The crystal's relaxation moved far from the starting structure.", "Its volume ends 9% smaller and its cell's a ends 12% shorter than in the measured structure from which it began. The calculation leaves out thermal and zero-point expansion.", "The strongest bonds, judged by their lengths, form separate C₁₀H₁₃O₂N₅ and C₃H₆O groups, and the shortest contact between those is H–O at 1.76 Å. That joins two of one kind of part, and not parts of different kinds. Between atoms other than H it is O–N at 2.79 Å.", "No moments survive from a start with parallel spins.", "The band gap is indirect, from the zone-boundary point k = (0.5, 0.5, 0.5) to the zone-boundary point k = (0, 0.5, 0.5). The least direct gap lies at the zone-boundary point k = (0.5, 0.5, 0.5). Here k is in the reciprocal axes of the conventional cell."]}, "run_times": {"relaxation_and_ground_state": ["The learned potential PET-MAD, first guess at the structure, which DFT may not use (80 atoms): 85 s on 4 vCPUs (AMD EPYC).", "r²SCAN+rVV10 single point, 2 runs (80 atoms, spin-polarised): 18 s (12 k-points) and 32 s (18 k-points) on 16 vCPUs (Intel Xeon).", "r²SCAN+rVV10 relaxation, 5 runs (80 atoms): from 10 s (12 k-points, 2 steps) to 48 s (12 k-points, 20 steps) on 16 vCPUs (Intel Xeon), summing to 2.6 min.", "r²SCAN+rVV10 single point with band energies, 3 runs (80 atoms, 18 k-points): from 14 s (bands at 15 k-points) to 38 s (bands at 81 k-points) on 16 vCPUs (Intel Xeon), summing to 84 s.", "Together these used 83 vCPU-minutes."]}}